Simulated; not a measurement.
{"formula": "LiPaS3", "space_group": "C2/m", "property": "band gap", "method": {"name": "HSE06, without phonons or spin–orbit coupling, but for the values that name the coupling", "program": "dft", "known_error": "In our three tests on gaps that end in an empty f level, HSE06 without spin–orbit coupling lay 0 to 1.1 eV above the measured optical gap."}, "notes": ["HSE06's band edges were sought on its k-mesh, at points where the ground state's bands lie at or near their edges, and where its own levels pointed to a narrower gap. So a place that symmetry doesn't fix is usually taken from those bands, and is only rough.", "The change that spin–orbit coupling makes to the gap is from HSE06 made self-consistent with it.", "Coordinates of k are in the reciprocal axes of the conventional cell.", "The remaining notes are on the crystal's structure and ground state.", "Few compounds of Pa have been made, so a missing competing phase is likelier than usual."], "structure": {"cell": {"a": 6.739, "b": 12.101, "c": 6.301, "beta": 109.51}, "sites": [["Li", "4g", 0, 0.1563, 0], ["Pa", "4h", 0, 0.3376, 0.5], ["S", "4i", 0.2716, 0, 0.2572], ["S", "8j", 0.2431, 0.3119, 0.2518]], "relaxed_in": "r²SCAN+rVV10", "starting_structure": "a calculated one from the Alexandria database"}, "values": {"band_gap_eV": 2.86, "gap_type": "indirect", "valence_top_at": "near k = (0.07, 0, 0.33)", "conduction_bottom_at": "near k = (0.33, 0, −0.33)", "least_direct_gap_eV": 2.95, "least_direct_gap_at": "near k = (0.07, 0, 0.33)", "band_gap_with_spin_orbit_eV": 2.75, "gap_type_with_spin_orbit": "direct, or nearly so", "least_direct_gap_with_spin_orbit_eV": 2.75}, "ground_state": {"method": "r²SCAN+rVV10", "program": "dft", "energy_above_hull_meV_per_atom": 44, "band_gap_eV": 2.05, "band_gap_with_spin_orbit_eV": 1.89, "magnetic_order": "none"}, "run_times": {"this_property": ["HSE06 single point with band energies, 2 runs (10 atoms): 37 s (20 k-points, bands at 4 k-points) and 87 s (36 k-points, bands at 7 k-points) on 16 vCPUs.", "HSE06+SOC single point with band energies (10 atoms, 20 k-points, bands at 4 k-points): 5.5 min on 16 vCPUs (Intel Xeon).", "Together these used 2.0 vCPU-hours."]}}